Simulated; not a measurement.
{"material": "amorphous Si₆₉Y₃₁ oxynitride with 30% N", "family": "silicate, aluminate and oxynitride glasses", "design": {"Al": 0, "Mg": 0, "Sr": 0, "La": 0, "Y": 31, "Sc": 0, "Ta": 0, "Ti": 0, "nitrogen": 30}, "nominal_atomic_percent": {"Si": 26.49, "Y": 11.9, "O": 43.12, "N": 18.48}, "method": "A learned potential (a NEP fitted to r²SCAN) cooled 16 melts of about 401 atoms from 4042 K at 7 K/ps in LAMMPS. Anions were kept from pairing in the melts, and any percentage of N in the name is of the anions. The densities and neighbours are the potential's, at 300 K, over the 16 that stayed amorphous. The mean coordination counts the anions around a cation, which lie within 2.1 Å of Si and 3 Å of Y, or 0.1 Å more for nitrogen. The neighbours are counted in the same way. The rest are means over small cells, which the potential quenched faster. r²SCAN in the DFT code relaxed the atoms without spin, in a cell whose volume the potential had set, and HSE06 was run on the result. A gap lies between a cell's highest filled and lowest empty levels at Γ, so tail and defect states count. The formation energy is from the elements' crystals and O₂ and N₂ molecules, with no correction. The quench is many orders of magnitude faster than any real melt's, and the glass has no hydrogen or pores, so a deposited film may be denser or lighter. This composition may crystallise, unmix or lose nitrogen when it is really melted.", "check_against_measurements": {"summary": "This method's density was compared with 56 measurements on bulk silicate, aluminate and oxynitride glasses, of which 23 were new after the potential's last refit. It was 4% low on average and 11% low at worst, in the only glass with Ta, and a change between two glasses was off by 3.7% (root mean square). Only one glass had Ti, and every one with nitrogen also had Mg, Sr, Sc, Y or La. The number density is the same quantity over the known mean mass, so it has the same errors. No deposited film was compared, and nor was any gap, formation energy or coordination number.", "properties": {"density": {"bar": "met", "least_change_taken_as_resolved": "8%"}, "number density": {"bar": "met", "least_change_taken_as_resolved": "8%"}}}, "density_g_per_cm3": {"mean": 3.495, "standard_error": 0.009}, "atoms_per_nm3": {"mean": 76.507, "standard_error": 0.196}, "mean_coordination": {"mean": 4.765, "standard_error": 0.01}, "formation_energy_ev_per_atom": {"mean": -2.566, "standard_error": 0.013}, "r2scan_gap_ev": {"mean": 3.806, "standard_error": 0.094}, "hse06_gap_ev": {"mean": 4.729, "standard_error": 0.092}, "each_glass_density_g_per_cm3": [3.516, 3.51, 3.408, 3.514, 3.531, 3.509, 3.504, 3.5, 3.52, 3.506, 3.428, 3.469, 3.449, 3.51, 3.518, 3.533], "neighbours": {"Si": {"O": {"number": 2.34, "distance_angstrom": 1.651}, "N": {"number": 1.666, "distance_angstrom": 1.724}}, "Y": {"O": {"number": 4.927, "distance_angstrom": 2.375}, "N": {"number": 1.527, "distance_angstrom": 2.502}}}, "small_cells": {"asked": 6, "relaxed": 6, "with_hse06": 6, "whose_relaxation_ended_early": 0, "with_crystalline_order": 0}, "run_times": ["a learned potential's quench at 7 K/ps in LAMMPS, 4 melts to a run, 4 runs (401 atoms): 4,231 to 4,460 s each on 4 vCPUs (AMD EPYC).", "a learned potential's quench of 6 small cells in LAMMPS (81 atoms): 267 s on 4 vCPUs (AMD EPYC).", "r²SCAN relaxation, 6 runs (78 to 81 atoms): 23 to 100 s each on 16 vCPUs (AMD EPYC, Intel Xeon).", "r²SCAN single point, 6 runs (78 to 81 atoms): 8 to 28 s each on 16 vCPUs (AMD EPYC, Intel Xeon).", "HSE06 single point, 6 runs (78 to 81 atoms): 14 to 50 s each on 16 vCPUs (AMD EPYC, Intel Xeon)."]}